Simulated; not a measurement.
{"material": "amorphous Ti₃₁Hf₃₀Ta₂₆Nb₁₃ oxide", "family": "amorphous high-κ oxides", "design": {"base": "Hf", "second": "Nb", "second_percent": 13, "third": "Ta", "third_percent": 26, "fourth": "Ti", "fourth_percent": 31, "nitrogen": 0}, "nominal_atomic_percent": {"Hf": 9.39, "Nb": 4.07, "O": 68.7, "Ta": 8.14, "Ti": 9.7}, "method": "One cell of this glass, which learned potentials quenched from the melt and DFT then relaxed. One cell's values scatter about the glass's. Springs kept the hot anions from pairing. So fast a quench leaves more disorder than a real glass has, and the composition may really crystallise or unmix. VASP then calculated the cells in r²SCAN+rVV10 at one k-point, without spin. A cell counts as relaxed if no force is over 0.15 eV/Å. A learned potential proposes how the ions follow a strain or a field, and directions in which it slides are pinned. That can leave one cell's modulus a fifth too high. The moduli are Voigt's averages, an upper bound. Neighbours are counted within 1.32 times the cation's usual distance to its three nearest anions, and their means are over the cations. The mean bond length averages each kind of bond's median. The formation energy is from the elements' crystals and molecules, whose runs had their own cutoff and k-meshes, with no correction. The electrons' responses are plain r²SCAN's. The spectrum is of independent electrons on a finer mesh, with the empty bands raised by HSE06's shift. Tauc's line is fitted where α is 30,000 to 200,000 per cm, and no gap is given where it ends well below the cells' lowest transitions. The index is at 633 nm, from ε∞ in a finite field, with that spectrum's dispersion.", "check_against_measurements": {"summary": "Against measurements on dense films and bulk glasses of oxides and oxynitrides, this method's mean error, and its root-mean-square error in a change, were: density 1% low and 5% (45 cases); Young's modulus 18% low and 21% (29 cases); index 1% high and 3% (34 cases); dielectric constant κ 3% low and 37% (76 cases); Tauc gap 13% low and 23% (31 cases, and 1 with no value). Over amorphous materials of all sorts, they were 1% high and 2% for 50 bond lengths, and 1% high and 13% for 53 coordination numbers. No formation energy or thermal conductivity was compared.", "properties": {"density": {"bar": "met", "least_change_taken_as_resolved": "12%"}, "Young's modulus": {"bar": "missed, with an error in a change of 21% (23% among films), against a bar of 11% and 64% for predicting no change", "least_change_taken_as_resolved": "26%"}, "refractive index": {"bar": "missed, with an error in a change of 4.1% among films, against a bar of 3.5% and 19% for predicting no change", "least_change_taken_as_resolved": "7%"}, "dielectric constant κ": {"bar": "missed, with an error in a change of 37% (45% among films), against a bar of 15% and 90% for predicting no change", "least_change_taken_as_resolved": "57%"}, "Tauc gap": {"bar": "missed, with an error in a change of 23%, against a bar of 9% and 39% for predicting no change", "least_change_taken_as_resolved": "26%"}, "mean bond length": {"bar": "missed, with an error in a change of 2.7% among films, against a bar of 2% and 22% for predicting no change", "least_change_taken_as_resolved": "4%"}, "mean coordination number": {"bar": "missed, with an error in a change of 13% (15% among films), against a bar of 10% and 69% for predicting no change", "least_change_taken_as_resolved": "17%"}}}, "atoms_in_the_cell": {"Hf": 10, "Nb": 4, "O": 68, "Ta": 8, "Ti": 9}, "density_g_per_cm3": 6.701, "youngs_modulus_gpa": 120.71, "mean_coordination": 5.839, "mean_bond_length_angstrom": 2.003, "formation_energy_ev_per_atom": -3.285, "bulk_modulus_gpa": 85.126, "shear_modulus_gpa": 47.762, "failures": [], "structure_from_the_learned_potential": {"cubic_cell_side_angstrom": 10.853, "positions_angstrom": {"Hf": [[10.195, 2.287, 1.933], [5.909, 0.584, 8.958], [5.704, 7.751, 10.521], [1.652, 4.876, 6.552], [4.587, 10.624, 0.967], [8.61, 0.685, 6.89], [0.139, 9.306, 1.208], [5.079, 5.723, 4.663], [9.412, 0.266, 10.123], [5.112, 4.567, 8.282]], "Nb": [[4.406, 3.153, 0.659], [2.162, 10.137, 9.06], [8.79, 7.269, 10.586], [6.976, 6.941, 7.074]], "O": [[5.755, 3.928, 4.628], [2.774, 2.91, 10.505], [0.765, 3.972, 8.198], [4.761, 5.932, 6.622], [4.824, 8.626, 1.377], [10.516, 1.543, 9.146], [9.521, 6.828, 3.999], [1.44, 5.579, 10.547], [1.158, 3.542, 1.981], [5.575, 1.43, 10.807], [3.074, 5.141, 8.33], [1.188, 9.325, 7.473], [10.497, 7.252, 1.104], [9.163, 9.225, 0.152], [2.796, 2.285, 3.936], [0.596, 9.882, 9.981], [6.797, 6.63, 5.254], [3.059, 10.586, 10.601], [9.932, 4.548, 2.565], [10.708, 3.403, 0.088], [3.072, 5.143, 4.763], [0.109, 1.554, 3.578], [5.725, 9.75, 10.081], [8.722, 10.219, 5.393], [10.307, 9.469, 3.069], [7.468, 7.528, 9.182], [1.767, 5.989, 2.388], [8.373, 2.238, 3.083], [2.266, 8.218, 3.918], [4.886, 2.458, 8.035], [1.679, 10.841, 5.261], [7.228, 7.183, 0.799], [6.233, 3.275, 1.585], [6.613, 10.686, 7.169], [2.057, 1.18, 8.515], [4.882, 6.576, 9.078], [10.692, 5.636, 6.203], [2.15, 6.87, 6.622], [3.894, 4.268, 2.143], [8.648, 7.783, 6.644], [10.21, 7.385, 8.996], [4.29, 0.792, 5.681], [7.872, 1.006, 8.959], [4.121, 10.274, 3.046], [2.364, 2.778, 6.436], [2.862, 8.074, 9.074], [8.447, 4.249, 4.96], [9.415, 10.018, 8.183], [9.325, 5.48, 10.806], [10.341, 1.566, 6.268], [8.502, 1.546, 0.666], [7.638, 8.527, 3.242], [7.427, 2.129, 6.2], [5.231, 4.203, 10.205], [4.112, 1.575, 1.875], [6.954, 5.195, 7.778], [6.065, 1.52, 3.705], [2.041, 8.675, 1.301], [6.502, 10.575, 1.891], [10.822, 8.451, 5.583], [0.806, 3.947, 4.676], [5.851, 9.544, 4.761], [4.763, 7.238, 3.338], [3.852, 6.599, 0.55], [5.606, 8.266, 7.276], [4.116, 10.711, 8.035], [10.732, 0.526, 1.007], [3.516, 8.881, 6.255]], "Ta": [[6.999, 1.632, 1.85], [9.967, 5.117, 4.522], [2.998, 7.473, 2.342], [2.395, 4.005, 3.302], [1.002, 2.784, 9.528], [9.21, 8.728, 4.334], [0.089, 5.306, 1.031], [10.251, 8.484, 7.548]], "Ti": [[3.484, 1.586, 7.203], [5.167, 9.953, 6.344], [1.775, 9.06, 5.49], [0.874, 1.697, 5.163], [7.213, 2.863, 4.642], [4.266, 1.057, 3.775], [3.704, 7.377, 7.389], [2.938, 6.34, 9.871], [5.925, 8.968, 3.055]]}}, "structure_relaxed_by_dft": {"cubic_cell_side_angstrom": 10.828, "positions_angstrom": {"Hf": [[10.148, 2.265, 1.934], [5.899, 0.609, 8.934], [5.674, 7.738, 10.463], [1.644, 4.877, 6.539], [4.55, 10.603, 0.955], [8.636, 0.703, 6.912], [0.142, 9.267, 1.205], [5.08, 5.68, 4.641], [9.381, 0.258, 10.118], [5.106, 4.544, 8.235]], "Nb": [[4.424, 3.19, 0.656], [2.167, 10.104, 9.035], [8.757, 7.24, 10.566], [6.963, 6.914, 7.055]], "O": [[5.71, 3.863, 4.69], [2.776, 2.899, 10.494], [0.761, 3.943, 8.169], [4.756, 5.921, 6.602], [4.78, 8.598, 1.363], [10.491, 1.513, 9.112], [9.512, 6.819, 3.994], [1.429, 5.55, 10.515], [1.136, 3.521, 1.97], [5.573, 1.453, 10.78], [3.065, 5.107, 8.299], [1.175, 9.314, 7.459], [10.471, 7.214, 1.094], [9.135, 9.191, 0.163], [2.784, 2.285, 3.905], [0.599, 9.828, 9.959], [6.783, 6.603, 5.226], [3.006, 10.656, 10.584], [9.89, 4.529, 2.576], [10.658, 3.383, 0.081], [3.07, 5.137, 4.768], [0.106, 1.55, 3.578], [5.671, 9.741, 10.056], [8.728, 10.224, 5.395], [10.327, 9.441, 3.081], [7.418, 7.523, 9.154], [1.768, 5.96, 2.384], [8.342, 2.231, 3.078], [2.28, 8.19, 3.903], [4.889, 2.448, 8.022], [1.7, 10.82, 5.252], [7.182, 7.18, 0.797], [6.243, 3.317, 1.583], [6.617, 10.661, 7.161], [2.044, 1.181, 8.466], [4.862, 6.556, 9.014], [10.652, 5.637, 6.219], [2.149, 6.879, 6.61], [3.89, 4.281, 2.149], [8.618, 7.784, 6.604], [10.16, 7.338, 8.985], [4.304, 0.804, 5.672], [7.856, 1.021, 8.954], [4.047, 10.263, 3.014], [2.375, 2.789, 6.405], [2.89, 8.086, 9.062], [8.399, 4.249, 4.973], [9.384, 9.979, 8.183], [9.263, 5.444, 10.801], [10.348, 1.585, 6.265], [8.467, 1.538, 0.68], [7.64, 8.514, 3.228], [7.424, 2.114, 6.212], [5.224, 4.241, 10.173], [4.21, 1.602, 1.891], [6.953, 5.167, 7.75], [6.072, 1.482, 3.71], [2.046, 8.644, 1.277], [6.465, 10.524, 1.871], [10.808, 8.423, 5.575], [0.804, 3.954, 4.676], [5.805, 9.523, 4.719], [4.764, 7.199, 3.313], [3.856, 6.562, 0.521], [5.598, 8.255, 7.246], [4.108, 10.694, 8.013], [10.698, 0.508, 1.012], [3.513, 8.882, 6.25]], "Ta": [[6.939, 1.629, 1.841], [9.928, 5.104, 4.529], [3.014, 7.449, 2.318], [2.368, 4.024, 3.292], [1.004, 2.76, 9.503], [9.198, 8.722, 4.34], [0.068, 5.262, 1.033], [10.229, 8.448, 7.535]], "Ti": [[3.48, 1.59, 7.176], [5.175, 9.942, 6.327], [1.778, 9.019, 5.471], [0.9, 1.69, 5.144], [7.2, 2.834, 4.647], [4.244, 1.051, 3.766], [3.722, 7.379, 7.369], [2.914, 6.307, 9.833], [5.927, 8.93, 3.021]]}}, "run_times": ["melt and quench on the learned potential PET-MAD-S 1.6 (with VASP's single points, to correct its pressure), 6 runs (99 atoms): 5,917 to 11,341 s each on 4 vCPUs (AMD EPYC).", "r²SCAN+rVV10 relaxation in VASP, 6 runs (99 atoms): 304 to 10,693 s each on 16 vCPUs (AMD EPYC).", "r²SCAN response to a field in VASP, 4 runs (99 atoms): 1,748 to 4,800 s each on 16 vCPUs (AMD EPYC).", "r²SCAN response to a field in VASP (again, by damped steps, as the Born charges had missed their sum rule) (99 atoms): 1,864 s on 16 vCPUs (AMD EPYC).", "r²SCAN+rVV10 force constants in VASP, 4 runs (99 atoms): 412 to 811 s each on 16 vCPUs (AMD EPYC).", "r²SCAN+rVV10 elastic constants in VASP, 6 runs (99 atoms): 898 to 1,987 s each on 16 vCPUs (AMD EPYC, Intel Xeon).", "HSE06 levels in VASP, 4 runs (99 atoms): 227 to 367 s each on 16 vCPUs (AMD EPYC).", "r²SCAN optical spectrum in VASP, 4 runs (99 atoms): 661 to 1,165 s each on 16 vCPUs (AMD EPYC)."]}